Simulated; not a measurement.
{"property": "the equilibrium shape of a monolayer island, and the repulsion between steps, from series of vicinal faces", "crystal": "Al₃Sc, in the L1₂ structure", "terrace": "(111)", "series": ["Steps on Al₃Sc(111), by the step's direction"], "method": "Plane-wave PAW DFT in VASP 6.6.1, in r²SCAN+rVV10, PBEsol, RPBE and LDA, with the datasets Al and Sc_sv (made for PBE), a cutoff of 400 eV and 0.3 eV of first-order Methfessel–Paxton smearing, from which the energies are extrapolated to none. In rVV10, b is 11.95. PBEsol relaxed the atoms, keeping their symmetry, until no force passed 0.010 eV/Å, with rough real-space projectors and 27 to 64 k-points in the whole zone. Each method's energy is a single point on that structure, stretched to the method's own bulk lattice, on 43 to 96 k-points in PBEsol and as dense a mesh in the others. Each slab's energy includes a small correction for the truncation of its Ewald sum. The runs have no spin. There is no spin–orbit, zero-point or thermal term. No reconstruction was tried, though some real faces and edges have one. The slabs are about 18 Å thick.", "definitions": "A step's energy is that of a vicinal face, which is a regular staircase of steps one layer high, less that of its terraces, from flat slabs, for each length of step. Where an edge can end in several ways the lowest of those compared counts, with the chemical potentials midway between the pure elements' limits. Elastic and dipolar forces between steps add a strength over the squared width to the lone step's energy. The fit takes that form. Its ± adds in quadrature its standard error, from few points, and its change when the terraces' energy comes from the two flat slabs of the nearest thicknesses in place of a line through all. It leaves out other errors that the points share. These terraces are narrow, and electronic interactions, which can have either sign, may outweigh that term, so a strength isn't resolved if it's within about three errors of zero, or if the energies change little more with the width than in the numerical checks. The ratios and the shape use each step's widest terraces, and not the fit. The shape is Wulff's construction for a large island one layer high at 0 K, from these directions alone. At real temperatures kinks round its corners.", "known_errors": "This method missed our check against eight ratios of step energies from measured island shapes, which are at finite temperature. r²SCAN+rVV10's median error was 14% (PBEsol 12%, LDA 10%, RPBE 21%), against our mark of 5%, and 15% for guessing that all steps are alike. It was within 7% on Cu(111), Cu(100), Al(111) and Pb(111), and 22% high on Pt(111). Those figures are for Al's first slabs, which were 18 Å thick. At 24 Å, with a denser k-mesh and wider smearing, r²SCAN+rVV10's ratio for Al(111) goes from 3% low to 7% low, which puts the wrong step lowest. In PBEsol tests, steps' energies on Cu(111), Cu(100), Ru(0001), Mo(110) and Ir(111) stayed within ±1.5% in slabs 16 to 24 Å thick. Al's were up to 17% higher at 18 Å than at 24 Å with a denser k-mesh and wider smearing. From 24 to 36 Å, four of Al's then stayed within ±3%. One on Ir(110) varied by ±9% from 18 to 30 Å, one on Pb(100) by ±10% from 18 to 24 Å, and one on Pb(111) by ±13% from 18 to 36 Å. On wide terraces of Cu and Ag, a k-mesh 1.7 times as dense each way moved them by 1 to 3%. So a ratio within about 5% of one isn't resolved.", "steps": {"the A step (close-packed, with a square microfacet)": {"vicinal_faces": ["(112)", "(223)"], "terraces'_widths_in_PBEsol_ang": [6.7, 11.6], "energies_meV_per_ang": {"r²SCAN+rVV10": [84.0, 79.6], "PBEsol": [90.8, 85.8], "RPBE": [74.1, 69.2], "LDA": [98.2, 93.3]}, "each_one's_largest_change_in_PBEsol_on_a_thinner_slab_or_a_coarser_k_mesh_meV_per_ang": [4.8, 6.9], "sides_that_symmetry_makes_alike": 3, "share_of_the_island's_outline_percent": {"r²SCAN+rVV10": 70, "PBEsol": 66, "RPBE": 68, "LDA": 56}}, "the B step (close-packed, with a triangular microfacet)": {"vicinal_faces": ["(221)", "(332)"], "terraces'_widths_in_PBEsol_ang": [8.3, 13.3], "energies_meV_per_ang": {"r²SCAN+rVV10": [104.5, 104.0], "PBEsol": [108.7, 106.3], "RPBE": [91.6, 88.6], "LDA": [103.9, 100.8]}, "each_one's_largest_change_in_PBEsol_on_a_thinner_slab_or_a_coarser_k_mesh_meV_per_ang": [7.5, 2.8], "sides_that_symmetry_makes_alike": 3, "share_of_the_island's_outline_percent": {"r²SCAN+rVV10": 30, "PBEsol": 34, "RPBE": 32, "LDA": 44}}, "the open step along [11-2]": {"vicinal_faces": ["(132)", "(243)"], "terraces'_widths_in_PBEsol_ang": [5.8, 8.6], "energies_meV_per_ang": {"r²SCAN+rVV10": [131.7, 125.9], "PBEsol": [130.7, 125.3], "RPBE": [117.3, 112.1], "LDA": [134.5, 128.7]}, "each_one's_largest_change_in_PBEsol_on_a_thinner_slab_or_a_coarser_k_mesh_meV_per_ang": [1.5, 4.6], "sides_that_symmetry_makes_alike": 6, "share_of_the_island's_outline_percent": {"r²SCAN+rVV10": 0, "PBEsol": 0, "RPBE": 0, "LDA": 0}}}, "lowest_step": {"r²SCAN+rVV10": "the A step (close-packed, with a square microfacet)", "PBEsol": "the A step (close-packed, with a square microfacet)", "RPBE": "the A step (close-packed, with a square microfacet)", "LDA": "the A step (close-packed, with a square microfacet)"}, "ratios_of_energies_to_that_of_the A step (close-packed, with a square microfacet)": {"the B step (close-packed, with a triangular microfacet)": {"r²SCAN+rVV10": 1.31, "PBEsol": 1.24, "RPBE": 1.28, "LDA": 1.08}, "the open step along [11-2]": {"r²SCAN+rVV10": 1.58, "PBEsol": 1.46, "RPBE": 1.62, "LDA": 1.38}}, "island's_greatest_width_divided_by_its_least": {"r²SCAN+rVV10": 1.15, "PBEsol": 1.15, "RPBE": 1.15, "LDA": 1.15}, "bulk_lattices_ang": {"r²SCAN+rVV10": {"a": 4.08}, "PBEsol": {"a": 4.074}, "RPBE": {"a": 4.137}, "LDA": {"a": 4.038}}, "run_times": ["r²SCAN+rVV10 fit of a bulk lattice, in VASP, 3 runs (1 to 4 atoms): 104 to 1,347 s each on 16 vCPUs (AMD EPYC).", "PBEsol fit of a bulk lattice, in VASP, 3 runs (1 to 4 atoms): 15 to 608 s each on 16 vCPUs (AMD EPYC, Intel Xeon).", "RPBE fit of a bulk lattice, in VASP, 3 runs (1 to 4 atoms): 18 to 323 s each on 16 vCPUs (AMD EPYC, Intel Xeon).", "LDA fit of a bulk lattice, in VASP, 3 runs (1 to 4 atoms): 18 to 414 s each on 16 vCPUs (AMD EPYC, Intel Xeon).", "PBEsol relaxation of a slab, in VASP, 26 runs (32 to 90 atoms): 366 to 3,580 s each on 32 vCPUs (AMD EPYC, Intel Xeon).", "r²SCAN+rVV10 single point of a slab, in VASP, 26 runs (32 to 90 atoms): 506 to 6,788 s each on 32 vCPUs (AMD EPYC, Intel Xeon).", "PBEsol relaxation of a slab, in VASP, 7 runs (12 to 30 atoms): 111 to 849 s each on 16 vCPUs (AMD EPYC).", "r²SCAN+rVV10 single point of a slab, in VASP, 8 runs (12 to 30 atoms): 437 to 1,338 s each on 16 vCPUs (AMD EPYC, Intel Xeon).", "PBEsol single point of a slab, in VASP, 38 runs (32 to 90 atoms): 387 to 3,031 s each on 32 vCPUs (AMD EPYC, Intel Xeon).", "PBEsol single point of a slab, in VASP, 7 runs (12 to 30 atoms): 149 to 682 s each on 16 vCPUs (AMD EPYC, Intel Xeon).", "RPBE single point of a slab, in VASP, 16 runs (32 to 90 atoms): 352 to 3,103 s each on 32 vCPUs (AMD EPYC, Intel Xeon).", "RPBE single point of a slab, in VASP, 7 runs (12 to 28 atoms): 129 to 521 s each on 16 vCPUs (AMD EPYC, Intel Xeon).", "LDA single point of a slab, in VASP, 16 runs (32 to 90 atoms): 416 to 5,076 s each on 32 vCPUs (AMD EPYC, Intel Xeon).", "LDA single point of a slab, in VASP, 5 runs (12 to 28 atoms): 105 to 408 s each on 16 vCPUs (AMD EPYC)."]}